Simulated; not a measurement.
{"formula": "Tl3MnCr2S6", "space_group": "C2/m", "property": "electric field gradients and quadrupole couplings", "method": {"name": "r²SCAN", "program": "dft", "known_error": "In our tests on 74 crystals, none a known magnet or with a U, 83 quadrupole couplings lay typically 10% from the measured ones, but small ones can be far off, and in four salts with nearly degenerate d orbitals Fe's Mössbauer splittings were mostly 1.6 to 3 times too large."}, "notes": ["The gradients are for atoms at rest. Vzz is the tensor's principal value of largest size. A coupling is the size of eQVzz/h, for the isotope's tabulated quadrupole moment Q (Stone, IAEA, INDC(NDS)-0833, 2021). A site's number counts its element's sites in the structure's order.", "Spin–orbit coupling is left out, which can move the gradients at and beside Tl. In our tests it moved some heavy elements' by next to nothing, and Bi's in Bi₂Se₃ by over half.", "We haven't compared a gradient at Tl1 and Tl2 with measurement, so the known error doesn't cover it.", "The gradients are those of the magnetic state, whose order, uneven filling of the orbitals or slight distortion can give a site a gradient or an asymmetry that the structure's symmetry forbids. Where it makes a site's atoms differ, the largest is given. An NQR line leaves out the hyperfine field of that order, which would split it.", "The remaining notes are on the crystal's structure and ground state.", "Without a U, r²SCAN can turn an insulating sulfide or selenide with moments into a metal, as r²SCAN did GaV₄S₈ in our tests, though most such metals had no gap in HSE06 either.", "r²SCAN can give a metal moments that are too large, or that the real one lacks, and can choose the wrong order."], "caution": "Some of these results are doubtful; see the notes after them.", "structure": {"cell": {"a": 6.258, "b": 10.879, "c": 7.628, "beta": 105.62}, "sites": [["Tl", "2a", 0, 0, 0], ["Tl", "4g", 0, 0.3345, 0], ["Mn", "2d", 0, 0.5, 0.5], ["Cr", "4h", 0, 0.1668, 0.5], ["S", "4i", 0.2215, 0, 0.6714], ["S", "8j", 0.2274, 0.3305, 0.6766]], "relaxed_in": "r²SCAN", "starting_structure": "a calculated one from the Alexandria database"}, "values": {"sites": {"Tl1": {"Vzz_1e21_V_per_m2": -10.1, "asymmetry": 0.11}, "Tl2": {"Vzz_1e21_V_per_m2": -10.5, "asymmetry": 0.18}, "Mn": {"Vzz_1e21_V_per_m2": 0.98, "asymmetry": 0.39, "Vzz_axis": "along c", "isotope": "55Mn", "quadrupole_coupling_size_MHz": 7.83, "highest_NQR_line_MHz": 2.28}, "Cr": {"Vzz_1e21_V_per_m2": 0.86, "asymmetry": 0.04, "isotope": "53Cr", "quadrupole_coupling_size_MHz": 3.11, "highest_NQR_line_MHz": 1.56}, "S1": {"Vzz_1e21_V_per_m2": 2.29, "asymmetry": 0.31, "isotope": "33S", "quadrupole_coupling_size_MHz": 3.85, "highest_NQR_line_MHz": 1.95}, "S2": {"Vzz_1e21_V_per_m2": 1.22, "asymmetry": 0.29, "isotope": "33S", "quadrupole_coupling_size_MHz": 2.05, "highest_NQR_line_MHz": 1.04}}}, "ground_state": {"method": "r²SCAN", "program": "dft", "energy_above_hull_meV_per_atom": 26, "magnetic_order": "ferromagnetic"}, "notes_on_the_results": {"notes": ["At Mn, a coarser mesh of k-points changes the gradient by 12%.", "By Löwdin's projections, Mn's d orbitals hold 5.31 electrons, and dxy + dx²−y² − (dxz + dyz)/2 − dz² is +0.02, with z along the axis of Vzz. These counts move charge from anions to cations, so they compare only between sites with like neighbours, and to about 0.03 electron. A positive imbalance makes Vzz more positive, but uneven p orbitals, which aren't counted, often outweigh it.", "At Tl1, Tl2, Cr, S1 and S2, a coarser mesh of k-points may change the gradient by up to a quarter, or by 0.04 × 10²¹ V/m² where it is small."]}, "run_times": {"this_property": ["r²SCAN single point with electric field gradients, 2 runs (12 atoms, spin-polarised): 65 s (384 k-points) and 2.1 min (800 k-points) on 16 vCPUs (Intel Xeon).", "r²SCAN single point (12 atoms, 8×8×8 k-mesh, spin-polarised): 89 s on 16 vCPUs (Intel Xeon).", "Together these used 75 vCPU-minutes."]}}